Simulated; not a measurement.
{"formula": "AuScS2", "space_group": "R-3m", "property": "Mössbauer parameters", "of": {"nucleus": "197Au"}, "method": {"name": "r²SCAN", "program": "dft", "known_error": "Those of linear gold(I) were 11 to 38% too small, and those of square-planar gold(III) up to 1.9 mm/s off, most of all where the measured one is near zero."}, "notes": ["Spin–orbit coupling is left out, which can move the gradients at and beside Au. In our tests it moved some heavy elements' by next to nothing, and Bi's in Bi₂Se₃ by over half.", "The remaining notes are on the crystal's structure and ground state.", "The gap in r²SCAN is typically 20 to 30% too narrow, by our tests.", "With spin–orbit coupling a gap in r²SCAN is usually too narrow, so it needn't be nearer the real one than the gap without."], "values": {"sites": {"Au": {"isomer_shift_mm_per_s": null, "quadrupole_splitting_mm_per_s": -5.0, "Vzz_1e21_V_per_m2": -47.1, "asymmetry": 0, "Vzz_axis": "along c (towards a neighbouring S)"}}}, "structure": {"cell": {"a": 3.793, "c": 21.913}, "sites": [["Au", "3a", 0, 0, 0], ["Sc", "3b", 0, 0, 0.5], ["S", "6c", 0, 0, 0.1044]], "relaxed_in": "r²SCAN", "starting_structure": "a calculated one, made by putting other elements into a structure from the Materials Project or the Crystallography Open Database and relaxing it with the learned potential PET-OMat"}, "ground_state": {"method": "r²SCAN", "program": "dft", "energy_above_hull_meV_per_atom": 24, "magnetic_order": "none"}, "notes_on_the_results": {"notes": ["The parameters are for atoms at rest. Velocities are for the γ ray of 77.3 keV. The splitting has the sign of eQVzz, for the ground level's tabulated quadrupole moment Q of +547 mb (Stone, IAEA, INDC(NDS)-0833, 2021).", "At Au the isomer shift comes out as +1.43 mm/s.", "By Löwdin's projections in the DFT code, Au's d orbitals hold 9.70 electrons, and dxy + dx²−y² − (dxz + dyz)/2 − dz² is +0.25, with z along the axis of Vzz. These counts move charge from anions to cations, so they compare only between sites with like neighbours, and to about 0.03 electron. A positive imbalance makes Vzz more positive, but uneven p orbitals, which aren't counted, often outweigh it.", "The isomer shift is against a source in Pt, from the density at the nucleus by a straight line that is fitted to the measured shifts of 12 sites. It misses those by nearly a fifth of their range, so the shift isn't given as a value."]}, "run_times": {"this_property": ["r²SCAN single point with electric field gradients (4 atoms, 400 k-points): 10 s on 4 vCPUs (Intel Xeon).", "r²SCAN single point (4 atoms, 400 k-points): 5 s on 4 vCPUs (AMD EPYC).", "Together these used 60 vCPU-seconds."]}}